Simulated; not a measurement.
{"material": "amorphous SiO₂/largely crystalline HfO₂ with an oxide layer of 75% Mg and 25% W", "family": "dipole layers between amorphous silica and largely crystalline hafnia", "design": {"dopant": "Mg", "codopant": "W", "share": 25}, "added_cations_1e14_per_cm2": {"Mg": 5.44, "W": 1.81}, "method": "Learned potentials made this structure. NEP89 quenched the two films, and PET-MAD relaxed them, and then, with every mass set to 25 u, melted the middle of the stack at 5000 K, held it at 3200 K for 4.5 ps, cooled it to 1400 K in 9 ps and then to 100 K, and relaxed it. r²SCAN at 500 eV (PAW, Γ point, dipole correction) then relaxed it for up to 12 steps, towards 0.12 eV/Å. Atoms tagged 0 stayed where the potentials put them, and those tagged 2 moved as one body. The undoped stacks' and crystalline oxides' values were calculated beforehand in the DFT code, with the same PAW files. A threshold shift is the vacuum step of a blank, which is the same stack with a layer of HfO₂, less this stack's.", "check_against_measurements": "This method missed its check: for six elements, differences between mean shifts were 0.32 V off, where 0.25 was allowed and predicting no change gives 0.44. That supports a large change's direction, and not its size. The other quantities are unchecked. No measured shift was compared for W.", "limits": "There is no silicon channel, gate metal or fixed charge, and the layer was put at the interface by hand. The potentials have no explicit long-range electrostatics. PET-MAD's energies favour large dipoles more than r²SCAN's do, so it probably exaggerates differences between layers. The slab's free faces can set its gap. The melt's height is fixed by an assumed volume for each oxide, which the added thickness mostly repeats.", "note": "This is one small glass. Its step scatters from glass to glass by 0.6 to 1.2 V, depending on the layer, so only the mean of many is a prediction. A state's shares are as the DFT code divides it among the atoms, and another division would give other shares.", "zero_of_the_shifts": "The blank only adds HfO₂ to HfO₂, which should shift nothing, yet its vacuum step lies 0.26 ± 0.05 V from that of the stack with no layer, for an unknown cause. So the zero of these shifts is unsure by about that much, and those from the blank were mostly more negative than the measured ones. This layer's mean shift is negative from the blank and positive from the stack with no layer, so the calculation doesn't show which way it moves a threshold.", "threshold_shift_of_all_cells_V": {"mean": -0.252, "standard_error": 0.067, "cells": 127, "mean_from_the_stack_with_no_layer": 0.016}, "r2SCAN": {"vacuum_step_hafnia_less_silica_eV": -0.728, "slab_gap_eV": 3.242, "highest_filled_state_shares": {"O": 0.95, "Si": 0.03, "Hf": 0.01, "Mg": 0.01, "W": 0.0}, "lowest_empty_state_shares": {"O": 0.38, "Si": 0.0, "Hf": 0.09, "Mg": 0.0, "W": 0.53}, "threshold_shift_V": -0.27, "largest_force_left_eV_per_angstrom": 0.115, "dopants": {"Mg": {"effective_coordination_number": 4.13, "oxygen_bond_angstrom": 2.028, "share_of_its_oxygens_on_Si": 0.33, "share_of_its_oxygens_on_Hf": 0.71}, "W": {"effective_coordination_number": 4.43, "oxygen_bond_angstrom": 1.845, "share_of_its_oxygens_on_Si": 0.0, "share_of_its_oxygens_on_Hf": 1.0}}, "Si_O_Si_bridges": 44, "oxygens_on_one_Si": 8, "O_O_bonds": 0}, "structure_from_the_learned_potentials": {"cell_angstrom": [10.5, 10.5, 29.0], "elements": "O O Si Si Si Si O Si O O O Si O O O O O O O O Si Si Si Si O O O O O O O Si O O O O O O Si O Si O O O Si Si Si Si O O Si Si Si O O O Si O O O O O O Si Si Si O O O O O O Hf O O O Hf O Hf O O Hf Hf O Hf O O O O Hf O Hf Hf O O O O O O O O O O O O O O O O Hf O O Hf Hf O Hf O O O O Hf Hf Hf O Hf Hf Hf Hf O O O O O O Hf O O O O Hf Hf O O Hf O Mg Mg O O O O Mg O O O W W O O O Mg Mg Mg O", "tags": "01000011111001110101001001000010001001101101101111101111101100010011000011211122222122212221112211222121211111121222211212121221121122211211212111111111111111111111", "positions_angstrom": [[1.488, 1.186, 7.095], [3.776, 1.327, 10.303], [5.208, 3.607, 6.44], [2.001, 6.512, 8.66], [0.108, 1.765, 7.79], [2.524, 10.424, 6.87], [0.354, 3.857, 11.311], [8.097, 1.069, 12.015], [1.58, 1.509, 11.621], [2.976, 8.092, 13.91], [6.913, 2.174, 12.125], [10.142, 4.735, 8.09], [2.964, 9.984, 8.388], [9.538, 8.774, 10.654], [4.772, 7.252, 11.636], [9.239, 7.599, 16.727], [0.076, 7.246, 5.296], [6.985, 8.175, 10.606], [6.92, 10.474, 6.308], [4.734, 9.452, 10.21], [5.449, 0.636, 6.642], [6.545, 5.991, 6.581], [3.656, 6.277, 10.991], [3.738, 6.014, 6.304], [5.057, 3.62, 8.056], [6.623, 3.996, 10.226], [7.717, 6.801, 5.825], [5.443, 2.107, 5.963], [2.614, 6.814, 5.472], [1.752, 9.341, 5.938], [2.518, 7.026, 10.078], [5.653, 4.68, 9.119], [9.348, 0.839, 7.281], [1.266, 7.563, 7.664], [5.756, 9.209, 12.775], [9.539, 5.99, 7.269], [3.376, 6.123, 7.889], [4.046, 10.035, 18.026], [9.573, 4.835, 10.987], [9.103, 8.836, 6.411], [5.58, 8.628, 11.302], [0.222, 1.85, 9.402], [10.342, 3.314, 7.31], [9.512, 1.738, 11.737], [6.898, 3.786, 11.816], [9.23, 7.217, 6.225], [3.187, 1.567, 11.836], [9.319, 9.852, 14.144], [4.426, 5.195, 10.087], [9.201, 4.609, 9.43], [0.33, 2.228, 10.98], [4.172, 0.146, 9.267], [1.996, 7.036, 13.187], [8.452, 4.308, 12.058], [9.805, 6.335, 11.504], [1.08, 8.014, 12.234], [9.989, 7.904, 11.967], [7.96, 9.428, 8.505], [3.572, 0.479, 12.962], [7.694, 0.168, 10.748], [6.523, 4.466, 6.014], [3.907, 4.44, 5.876], [3.986, 0.092, 6.122], [8.083, 9.244, 10.095], [1.427, 7.761, 6.048], [8.323, 10.082, 7.079], [5.956, 4.536, 12.847], [2.795, 5.873, 12.315], [5.176, 6.732, 6.114], [1.083, 5.178, 8.7], [6.45, 5.825, 8.232], [5.37, 0.556, 8.261], [7.292, 1.239, 19.463], [0.421, 3.279, 15.161], [7.482, 4.212, 21.882], [4.093, 4.743, 18.155], [5.656, 9.091, 17.008], [9.376, 5.512, 20.107], [7.483, 7.993, 23.261], [0.487, 6.747, 21.679], [3.982, 4.218, 21.891], [5.733, 5.329, 22.165], [3.98, 7.996, 23.266], [7.91, 5.433, 18.023], [5.733, 0.085, 22.173], [0.482, 4.217, 21.891], [9.232, 1.447, 23.654], [5.404, 2.198, 14.578], [2.231, 1.452, 23.661], [3.982, 2.748, 23.285], [5.732, 1.449, 23.651], [8.969, 9.359, 17.653], [7.755, 6.759, 19.586], [1.339, 8.363, 16.153], [2.232, 9.144, 23.698], [2.232, 3.897, 23.704], [1.58, 8.054, 18.898], [0.176, 5.827, 18.006], [9.229, 3.893, 23.703], [0.485, 9.471, 21.881], [3.975, 1.499, 21.698], [2.286, 0.625, 15.957], [2.231, 6.702, 23.644], [1.884, 5.589, 20.045], [7.481, 1.495, 21.696], [7.811, 3.043, 18.873], [4.223, 7.454, 17.121], [6.104, 5.482, 19.951], [2.153, 5.662, 16.525], [6.115, 4.218, 18.429], [4.261, 5.727, 14.792], [3.97, 6.747, 21.68], [4.457, 3.764, 13.975], [0.484, 7.994, 23.266], [5.734, 9.14, 23.693], [2.232, 0.09, 22.179], [7.482, 9.467, 21.875], [2.161, 0.147, 20.092], [3.569, 3.036, 12.381], [3.981, 9.472, 21.881], [0.368, 6.607, 16.034], [0.482, 2.748, 23.286], [3.962, 1.031, 19.494], [9.234, 6.697, 23.633], [0.572, 1.302, 19.452], [9.232, 5.328, 22.165], [2.232, 5.334, 22.17], [1.57, 2.55, 16.482], [5.72, 0.139, 20.121], [5.735, 3.894, 23.704], [5.951, 5.094, 16.56], [2.477, 1.835, 18.36], [5.73, 6.7, 23.632], [0.484, 1.499, 21.698], [7.482, 2.746, 23.282], [0.193, 2.801, 18.188], [9.179, 0.52, 19.9], [9.231, 9.138, 23.691], [0.277, 10.366, 13.869], [7.591, 6.434, 16.247], [9.234, 0.084, 22.174], [3.337, 3.264, 15.822], [7.481, 6.741, 21.677], [2.069, 9.619, 17.431], [5.088, 10.171, 15.502], [4.937, 7.785, 14.004], [5.568, 0.414, 13.711], [6.32, 7.781, 15.483], [8.897, 9.859, 15.712], [5.38, 2.3, 18.739], [9.176, 8.366, 13.308], [2.139, 10.011, 14.039], [0.938, 6.168, 14.091], [9.1, 5.584, 15.247], [9.434, 8.007, 19.418], [0.598, 6.72, 19.552], [3.933, 5.737, 16.653], [0.283, 10.395, 17.956], [7.232, 10.453, 17.844], [8.102, 0.276, 13.422], [9.398, 4.209, 18.531], [4.238, 1.404, 15.953], [10.132, 4.519, 13.958], [7.074, 7.91, 18.046]]}, "structure_after_r2SCAN": {"cell_angstrom": [10.5, 10.5, 29.0], "elements": "O O Si Si Si Si O Si O O O Si O O O O O O O O Si Si Si Si O O O O O O O Si O O O O O O Si O Si O O O Si Si Si Si O O Si Si Si O O O Si O O O O O O Si Si Si O O O O O O Hf O O O Hf O Hf O O Hf Hf O Hf O O O O Hf O Hf Hf O O O O O O O O O O O O O O O O Hf O O Hf Hf O Hf O O O O Hf Hf Hf O Hf Hf Hf Hf O O O O O O Hf O O O O Hf Hf O O Hf O Mg Mg O O O O Mg O O O W W O O O Mg Mg Mg O", "tags": "01000011111001110101001001000010001001101101101111101111101100010011000011211122222122212221112211222121211111121222211212121221121122211211212111111111111111111111", "positions_angstrom": [[1.488, 1.186, 7.095], [3.765, 1.316, 10.291], [5.208, 3.607, 6.44], [2.001, 6.512, 8.66], [0.108, 1.765, 7.79], [2.524, 10.424, 6.87], [0.289, 3.846, 11.304], [8.058, 1.037, 11.996], [1.579, 1.566, 11.636], [2.814, 7.905, 13.806], [6.91, 2.171, 12.125], [10.142, 4.735, 8.09], [2.964, 9.984, 8.388], [9.516, 8.843, 10.614], [4.747, 7.176, 11.602], [8.856, 7.171, 16.402], [0.076, 7.246, 5.296], [6.97, 8.133, 10.555], [6.92, 10.474, 6.308], [4.724, 9.42, 10.182], [5.449, 0.636, 6.642], [6.545, 5.991, 6.581], [3.615, 6.23, 10.937], [3.738, 6.014, 6.304], [5.057, 3.62, 8.056], [6.601, 4.034, 10.266], [7.717, 6.801, 5.825], [5.443, 2.107, 5.963], [2.614, 6.814, 5.472], [1.752, 9.341, 5.938], [2.545, 7.079, 10.038], [5.653, 4.68, 9.119], [9.348, 0.839, 7.281], [1.266, 7.563, 7.664], [5.728, 9.096, 12.732], [9.539, 5.99, 7.269], [3.376, 6.123, 7.889], [3.748, 9.598, 17.797], [9.509, 4.807, 10.907], [9.103, 8.836, 6.411], [5.56, 8.564, 11.25], [0.225, 1.831, 9.4], [10.342, 3.314, 7.31], [9.484, 1.706, 11.718], [6.877, 3.779, 11.85], [9.23, 7.217, 6.225], [3.189, 1.507, 11.831], [9.253, 9.687, 14.024], [4.388, 5.154, 10.043], [9.156, 4.506, 9.367], [0.308, 2.211, 10.972], [4.172, 0.146, 9.267], [1.842, 6.841, 13.07], [8.449, 4.275, 12.035], [9.652, 6.351, 11.234], [0.984, 7.873, 12.121], [9.905, 7.847, 11.846], [7.96, 9.428, 8.505], [3.51, 0.331, 12.878], [7.608, 0.167, 10.722], [6.523, 4.466, 6.014], [3.907, 4.44, 5.876], [3.986, 0.092, 6.122], [8.041, 9.249, 10.083], [1.427, 7.761, 6.048], [8.323, 10.082, 7.079], [5.998, 4.491, 12.963], [2.694, 5.757, 12.164], [5.176, 6.732, 6.114], [1.083, 5.178, 8.7], [6.45, 5.825, 8.232], [5.37, 0.556, 8.261], [7.028, 0.724, 19.114], [0.291, 2.937, 14.901], [7.17, 3.644, 21.514], [3.846, 4.459, 17.924], [5.367, 8.648, 16.81], [9.046, 4.914, 19.733], [7.171, 7.425, 22.893], [0.175, 6.178, 21.311], [3.67, 3.65, 21.523], [5.421, 4.76, 21.797], [3.668, 7.428, 22.898], [7.548, 4.89, 17.591], [5.421, -0.484, 21.805], [0.17, 3.649, 21.523], [8.92, 0.879, 23.285], [5.442, 1.921, 14.691], [1.919, 0.884, 23.293], [3.67, 2.18, 22.917], [5.42, 0.881, 23.283], [8.746, 8.897, 17.435], [7.42, 6.167, 19.231], [0.986, 7.928, 15.867], [1.92, 8.576, 23.33], [1.92, 3.328, 23.336], [1.279, 7.46, 18.587], [-0.223, 5.307, 17.638], [8.917, 3.324, 23.335], [0.173, 8.903, 21.513], [3.663, 0.931, 21.33], [2.124, 0.249, 15.859], [1.919, 6.134, 23.276], [1.52, 4.965, 19.671], [7.169, 0.926, 21.328], [7.444, 2.539, 18.546], [3.777, 7.14, 16.854], [5.836, 4.845, 19.595], [1.792, 5.23, 16.304], [5.771, 3.681, 17.975], [3.868, 5.488, 14.572], [3.658, 6.179, 21.312], [4.554, 3.527, 14.088], [0.172, 7.426, 22.898], [5.422, 8.572, 23.325], [1.92, -0.478, 21.81], [7.17, 8.899, 21.506], [1.883, -0.387, 19.702], [3.71, 2.905, 12.423], [3.668, 8.903, 21.513], [0.022, 6.192, 15.733], [0.17, 2.179, 22.917], [3.636, 0.606, 19.182], [8.921, 6.129, 23.265], [0.304, 0.835, 19.115], [8.92, 4.76, 21.797], [1.92, 4.766, 21.802], [1.376, 2.156, 16.242], [5.414, -0.263, 19.774], [5.423, 3.326, 23.336], [5.564, 4.572, 16.094], [2.141, 1.631, 18.271], [5.418, 6.132, 23.263], [0.172, 0.931, 21.33], [7.17, 2.177, 22.913], [-0.206, 2.229, 17.776], [8.869, -0.045, 19.523], [8.919, 8.569, 23.323], [0.203, 10.204, 13.713], [7.284, 5.965, 15.873], [8.922, -0.484, 21.806], [3.175, 2.944, 15.674], [7.168, 6.173, 21.309], [1.826, 9.042, 17.196], [4.886, 9.858, 15.386], [4.751, 7.578, 13.771], [5.46, 0.216, 13.723], [6.02, 7.383, 15.256], [8.822, 9.584, 15.57], [5.001, 1.731, 18.04], [9.059, 8.221, 13.185], [2.072, 9.844, 13.913], [0.734, 5.896, 13.826], [8.837, 5.166, 14.893], [9.136, 7.426, 19.109], [0.254, 6.135, 19.206], [3.549, 5.398, 16.403], [0.082, 9.856, 17.726], [6.977, 9.914, 17.553], [8.067, 0.187, 13.36], [9.042, 3.662, 18.108], [4.223, 1.136, 16.073], [9.98, 4.108, 13.654], [6.7, 7.372, 17.816]]}, "run_times": ["melt and quench of 2 cells with the learned potential PET-MAD, 64 runs (164 atoms): 1,999 to 5,488 s each on 4 vCPUs (AMD EPYC, Intel Xeon).", "r²SCAN relaxation, 128 runs (164 atoms): 104 to 896 s each on 16 vCPUs (AMD EPYC, Intel Xeon).", "HSE06 single point, 4 runs (164 atoms): 408 to 715 s each on 16 vCPUs (AMD EPYC, Intel Xeon)."]}